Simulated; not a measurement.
{"formula": "Zr2Ir3Ga", "space_group": "P6_3/mmc", "property": "orbital make-up of the electronic states", "method": {"name": "r²SCAN, with Löwdin's projections of the states", "program": "our DFT code", "known_error": "In our tests on 61 crystals, our DFT code and VASP agreed within 0.05 eV on a centre and 1 point on a share nine times in ten, but another choice of orbitals often changes a share by 10 to 60% of itself, and typically moves a centre by 0.1 eV, or by 0.3 for an early metal's d and 0.7 for a metal's p."}, "notes": ["Our DFT code projects the states on free atoms' orbitals, made orthogonal by Löwdin's method, and our own script averages over energy, so counts and shares are approximate.", "A shell's centre is the mean energy of the middle 80% of its filled states, over all its element's atoms, and its marks are the means around their 10% and 90% points. Its count includes its share of the bonds, so a formally empty shell has one too.", "Energies are from the Fermi level, and states are counted down to −12 eV, or −17 for Zr 4d, Ga 4s and Ga 4p. A shell may have gaps between its marks, so its centre is a mean and needn't be a level. Weight in a distant band can pull a mark far out, and the centre too.", "Densities of states are of both spins, and are converged to about 5%, except beside narrow peaks and in dips. Those at the Fermi level are averaged over about 0.1 eV, so beside a steep edge they take in its tail.", "The rest of the states lies in shells that aren't named, such as most elements' outer s, or in no orbital, as between the atoms. Most metals' empty p shells aren't projected on, so their neighbours' counts and shares take in part of that weight.", "These states are calculated without spin–orbit coupling, which would split Ir 5d."], "values": {"filled_shells": {"Zr 4d": {"electrons_per_atom": 2.9, "centre_eV": -2.84, "lower_mark_eV": -5.7, "upper_mark_eV": -0.6}, "Ir 5d": {"electrons_per_atom": 8.0, "centre_eV": -3.31, "lower_mark_eV": -5.5, "upper_mark_eV": -1.0}, "Ga 4s": {"electrons_per_atom": 1.1, "centre_eV": -7.91, "lower_mark_eV": -9.6, "upper_mark_eV": -2.4}, "Ga 4p": {"electrons_per_atom": 2.4, "centre_eV": -4.21, "lower_mark_eV": -6.9, "upper_mark_eV": -0.9}}, "states_at_the_fermi_level_per_eV_per_atom": 0.67, "mean_states_per_eV_per_atom_in_ranges_from_the_fermi_level": {"−1.5 to 0 eV": 0.79, "−0.3 to 0 eV": 0.56, "0 to 0.3 eV": 0.76, "0 to 1.5 eV": 0.75}, "shares_at_the_fermi_level_percent": {"Zr 4d": 41, "Ir 5d": 34, "Ga 4p": 12, "Ga 4s": 1, "the rest": 12}, "states_at_the_fermi_level_per_eV_per_atom_of_its_element": {"Zr 4d": 0.82, "Ir 5d": 0.46, "Ga 4s": 0.049, "Ga 4p": 0.48}}, "structure": {"cell": {"a": 5.397, "c": 7.898}, "sites": [["Zr", "4f", "1/3", "2/3", 0.0584], ["Ir", "6h", 0.8301, 0.6602, 0.25], ["Ga", "2a", 0, 0, 0]], "relaxed_in": "r²SCAN", "starting_structure": "a calculated one from the Alexandria database"}, "ground_state": {"method": "r²SCAN", "program": "our DFT code", "energy_above_hull_meV_per_atom": 46, "magnetic_order": "none"}, "notes_on_the_results": {"notes": ["Within 1.5 eV of the Fermi level the density of states, per eV and atom and averaged over about 0.1 eV, is highest (1.29) at −1.10 eV. It stays above half of that from −1.93 to −0.73 eV, which reaches beyond those 1.5 eV. Within 1.5 eV of the Fermi level it is lowest (0.50) at −0.45 eV."]}, "run_times": {"this_property": ["Our DFT code, r²SCAN single point with density of states (12 atoms, 320 k-points, 1,764-point k-mesh for the density of states): 15 s on 16 vCPUs (AMD EPYC)."]}}